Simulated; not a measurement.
{"formula": "Sr2ScAlSe5", "space_group": "Cmc2_1", "property": "relaxed structure and formation energy", "method": {"name": "r²SCAN+rVV10", "program": "dft", "known_error": "On compounds with a large volume per atom in our tests, it missed measured formation enthalpies by 0.06 eV per atom and volumes by 1.7% on average. Its competing phases and elements may have used one too. Put on one zero, their energies agreed within 0.13 meV per atom in nine of ten, but about one magnetic run in fifty ended in another state."}, "notes": ["A learned potential took the relaxation's first steps, and DFT finished it. No distortion of lower symmetry was looked for, except any that an order of spins or orbitals brings, so the crystal may be unstable against one.", "The hull is built from a list of measured and predicted phases of these elements, in the same method. Most of those were relaxed by a learned potential and then loosely by DFT, which in a few left the potential's cell as it was.", "In our tests the cohesive energies of 22 transition metals missed by 0.4 eV per atom on average, and a compound carries its elements' errors in proportion.", "A label such as Sr1 counts that element's sites, in the structure's order.", "The formation energy is relative to fcc Sr (ferromagnetic in r²SCAN+rVV10, unlike the real metal; the moments lower that metal by about 8 meV per Sr atom), hcp Sc (ferromagnetic in r²SCAN+rVV10, unlike the real metal; the moments lower that metal by about 40 meV per Sc atom), fcc Al and trigonal Se.", "Our list of phases has no other structure of this formula, so none was compared.", "The gap in r²SCAN+rVV10 is typically 20 to 30% too narrow, by our tests."], "values": {"formation_energy_eV_per_atom": -1.919, "energy_above_hull_meV_per_atom": 7, "cohesive_energy_eV_per_atom": 4.74, "band_gap_eV": 1.85, "gap_is_direct": false, "least_direct_gap_eV": 1.97, "density_g_per_cm3": 4.63, "volume_Å3_per_atom": 25.58, "magnetic_order": "none", "dimensions_of_bonding": 3, "is_polar": true, "nearest_neighbours_Å": {"Al–Se": 2.33, "Sc–Se": 2.6, "Sr–Se": 3.07}, "neighbours": {"Sr1": "8 Se at 3.07 to 3.52 Å", "Sr2": "8 Se (7 at 3.10 to 3.36 and 1 at 3.86 Å) [1 more Se at 4.24 Å]", "Sc": "6 Se at 2.60 to 2.90 Å [ScSe₆ octahedron, uneven bonds, angles 85 to 97°]", "Al": "4 Se (1 at 2.33, 1 at 2.42 and 2 at 2.43 Å) [AlSe₄ tetrahedron, angles 101 to 116°]", "Se1": "2 Al at 2.43 Å (111° apart), 1 Sc at 2.90 Å and 2 Sr at 3.52 and 3.86 Å", "Se2": "2 Sc at 2.68 Å (97° apart) and 3 Sr at 3.15 Å", "Se3": "1 Al at 2.42 Å, 2 Sc at 2.80 Å and 3 Sr (1 at 3.36 and 2 at 3.41 Å)", "Se4": "1 Sc at 2.60 Å and 4 Sr (2 at 3.07 and 2 at 3.10 Å)", "Se5": "1 Al at 2.33 Å and 4 Sr (2 at 3.11 and 2 at 3.16 Å)"}, "shortest_distances_of_other_pairs_Å": {"Sc–Al": 3.55, "Sr–Al": 3.9}, "lowest_mixture_of_other_formulas": [{"formula": "SrAl2Se4", "space_group": "Cccm", "share_of_atoms": 0.389, "formation_energy_eV_per_atom": -1.468, "structure_is_from": "the Materials Project"}, {"formula": "SrSc2Se4", "space_group": "Pnma", "share_of_atoms": 0.389, "formation_energy_eV_per_atom": -2.121, "structure_is_by_analogy": true}, {"formula": "SrSe", "space_group": "Fm-3m", "share_of_atoms": 0.222, "formation_energy_eV_per_atom": -2.388, "structure_is_from": "the Materials Project"}], "energy_above_that_mixture_meV_per_atom": 7}, "structure": {"cell": {"a": 4.011, "b": 18.036, "c": 12.73}, "sites": [["Sr", "4a", 0, 0.1182, 0], ["Sr", "4a", 0, 0.1286, 0.362], ["Sc", "4a", 0, 0.2091, 0.6562], ["Al", "4a", 0, 0.4389, 0.2502], ["Se", "4a", 0, 0.0487, 0.6433], ["Se", "4a", 0, 0.2924, 0.0167], ["Se", "4a", 0, 0.311, 0.3075], ["Se", "4a", 0, 0.3525, 0.6781], ["Se", "4a", 0, 0.5011, 0.4104]], "relaxed_in": "r²SCAN+rVV10", "before_relaxation": {"source": "a calculated one from the Alexandria database", "space_group": "Cmc2_1", "cell": {"a": 4.046, "b": 18.315, "c": 12.843}, "sites": [["Sr", "4a", 0, 0.1195, 0], ["Sr", "4a", 0, 0.1269, 0.3621], ["Sc", "4a", 0, 0.2096, 0.6555], ["Al", "4a", 0, 0.4366, 0.2494], ["Se", "4a", 0, 0.0507, 0.642], ["Se", "4a", 0, 0.2925, 0.0161], ["Se", "4a", 0, 0.3099, 0.3065], ["Se", "4a", 0, 0.352, 0.6779], ["Se", "4a", 0, 0.4994, 0.4092]]}}, "notes_on_the_results": {"notes": ["Through its 8 Se, Sr1 shares faces with 3 Sr, edges with 3 Sr, 3 Sc and 2 Al, and corners with 4 Sr, 3 Sc and 2 Al. Through its 8 Se, Sr2 shares faces with 3 Sr and 1 Sc, edges with 3 Sr and 2 Sc, and corners with 4 Sr, 2 Sc and 5 Al. Through its 6 Se, Sc shares a face with 1 Sr, edges with 5 Sr, 2 Sc and 2 Al, and corners with 5 Sr. Through its 4 Se, Al shares edges with 2 Sr and 2 Sc, and corners with 7 Sr and 2 Al (Al–Se–Al 111°).", "No moments survive from a start with parallel spins.", "The band gap is indirect, from Γ to the zone-boundary point k = (0, 1, 0). The least direct gap lies at Γ. Here k is in the reciprocal axes of the conventional cell."]}, "run_times": {"relaxation_and_ground_state": ["The learned potential PET-MAD, first guess at the structure, which DFT may not use (18 atoms): 16 s on 4 vCPUs (Intel Xeon).", "r²SCAN+rVV10 single point (18 atoms, 20 k-points, spin-polarised): 43 s on 4 vCPUs (AMD EPYC).", "r²SCAN+rVV10 single point (18 atoms, 80 k-points): 17 s on 16 vCPUs (AMD EPYC).", "r²SCAN+rVV10 relaxation (18 atoms, 20 k-points, 6 steps): 16 s on 16 vCPUs (AMD EPYC).", "r²SCAN+rVV10 single point with band energies (18 atoms, 20 k-points, bands at 48 k-points): 44 s on 16 vCPUs (AMD EPYC).", "r²SCAN+rVV10 single point with band energies, 2 runs (18 atoms, 20 k-points, bands at 8 k-points): 28 to 30 s each on 4 vCPUs (AMD EPYC).", "Together these used 28 vCPU-minutes."]}}